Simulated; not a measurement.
{"formula": "C7H8Br2", "space_group": "P-1", "property": "band gap under pressure", "method": {"name": "r²SCAN+rVV10, from cells of slightly less and more volume with the shape and atoms relaxed, at 0 K", "program": "dft", "known_error": "In our tests of r²SCAN on nine mostly stiff crystals without moments, the gap's dE/d ln V was on average 1.0 eV from the measured one and its dE/dP 7 meV per GPa, though a soft crystal's error per GPa can be many times that."}, "notes": ["Its molecules, chains or layers are only weakly bound to one another, so the modulus, and any slope per GPa, is rough."], "caution": "Some of these results are doubtful; see the notes after them.", "values": {"gap_slope_with_pressure_meV_per_GPa": -82.3, "gap_slope_with_log_volume_eV": 0.8, "least_direct_gap_slope_with_log_volume_eV": 0.2, "hydrostatic_bulk_modulus_GPa": 9.8}, "structure": {"cell": {"a": 5.247, "b": 11.565, "c": 13.69, "alpha": 78.48, "beta": 80.6, "gamma": 84.17}, "sites": [["C", "2i", 0.0153, 0.2631, 0.1879], ["C", "2i", 0.0248, 0.7533, 0.1339], ["C", "2i", 0.0454, 0.032, 0.2955], ["C", "2i", 0.0387, 0.6543, 0.3055], ["C", "2i", 0.1069, 0.9389, 0.7818], ["C", "2i", 0.126, 0.7403, 0.2235], ["C", "2i", 0.1209, 0.8231, 0.8354], ["C", "2i", 0.1501, 0.4206, 0.7008], ["C", "2i", 0.1628, 0.3209, 0.8735], ["C", "2i", 0.1679, 0.2353, 0.2645], ["C", "2i", 0.182, 0.118, 0.3183], ["C", "2i", 0.246, 0.5133, 0.6132], ["C", "2i", 0.2481, 0.4071, 0.7915], ["C", "2i", 0.3118, 0.3269, 0.2912], ["H", "2i", 0.0008, 0.3531, 0.146], ["H", "2i", 0.0574, 0.9425, 0.3382], ["H", "2i", 0.0876, 0.8218, 0.0707], ["H", "2i", 0.1201, 0.6442, 0.375], ["H", "2i", 0.1645, 0.5081, 0.546], ["H", "2i", 0.1962, 0.6022, 0.6298], ["H", "2i", 0.2172, 1.0051, 0.7985], ["H", "2i", 0.2428, 0.7991, 0.8942], ["H", "2i", 0.2461, 0.3095, 0.9426], ["H", "2i", 0.2735, 0.7967, 0.2295], ["H", "2i", 0.2557, 0.4152, 0.2521], ["H", "2i", 0.3057, 0.094, 0.3765], ["H", "2i", 0.276, 0.3251, 0.3725], ["H", "2i", 0.3951, 0.4635, 0.7978], ["H", "2i", 0.4569, 0.5036, 0.5953], ["H", "2i", 0.5207, 0.3096, 0.2712], ["Br", "2i", 0.2483, 0.8547, 0.5333], ["Br", "2i", 0.324, 0.5607, 0.0324], ["Br", "2i", 0.3295, 0.0317, 0.0585], ["Br", "2i", 0.4192, 0.2146, 0.5851]], "relaxed_in": "r²SCAN+rVV10", "starting_structure": "a measured one from the Crystallography Open Database"}, "ground_state": {"method": "r²SCAN+rVV10", "program": "dft", "energy_above_hull_meV_per_atom": 122, "band_gap_eV": 1.94, "magnetic_order": "none"}, "notes_on_the_results": {"notes": ["With 2% less and more volume (steps of 0.02 in ln V), and the shape and atoms relaxed, the pressure changes by +0.21 and −0.18 GPa, which is a bulk modulus of 9.8 GPa. Each 1% of volume changes a by 0.27%, b by 0.41% and c by 0.40%, and the angles too.", "The r²SCAN+rVV10 gap changes by −16 meV when squeezed and by +16 meV when stretched, so dE/d ln V is 0.80 eV and dE/dP is −82.3 meV per GPa.", "The least direct gap changes by −4 meV when squeezed and by +5 meV when stretched, so its dE/d ln V is 0.20 eV and its dE/dP is −20.7 meV per GPa.", "A slope of under 1 eV in the volume is within the method's error, so even its sign is unsure.", "The remaining notes are on the crystal's structure and ground state.", "Its volume ends 6% smaller than in the measured structure from which it began. The calculation leaves out thermal and zero-point expansion.", "In our tests on crystals of molecules, so narrow a gap in r²SCAN+rVV10 was typically 25 to 40% narrower than HSE06's, which may itself be too narrow."]}, "run_times": {"this_property": ["r²SCAN+rVV10 relaxation in a fixed cell, 11 runs (68 atoms, 56 k-points): from 35 s (1 step) to 3.0 min (9 steps) on 16 vCPUs, summing to 22 min.", "r²SCAN+rVV10 single point with band energies, 3 runs (68 atoms, 16 k-points, bands at 59 k-points): 30 to 37 s each on 16 vCPUs (Intel Xeon), summing to 1.7 min.", "Together these used 6.4 vCPU-hours."]}}